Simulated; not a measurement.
{"formula": "C4H4O2N2", "space_group": "P-1", "property": "vacancy", "of": {"defect": "N vacancy", "site": ["N", "2i", 0.2588, 0.9468, 0.6689], "charge": 0}, "method": {"name": "r²SCAN+rVV10 supercell, relaxed in a fixed cell", "program": "dft", "known_error": "In 25 pure metals the vacancy's energy was 0.3 eV from the measured one on average and up to 1.1 eV off, and five vacancies other than O's in compounds with a gap were 0.2 to 1.1 eV too low; no alloy or metallic compound was checked, and of magnetic compounds only two oxides, whose O vacancies were 0.3 and 0.9 eV too high."}, "notes": ["It is in a supercell of 96 atoms that repeats every 9.7 Å.", "Only the neutral defect was calculated, though in a crystal with a gap a charged one may cost less.", "An element's sites are numbered in the order in which the structure lists them.", "The remaining notes are on the crystal's structure and ground state.", "In a crystal of molecules, the gap in r²SCAN+rVV10 was typically 35 to 45% narrower than by G₀W₀ in our tests."], "caution": "Some of these results are doubtful; see the notes after them.", "values": {"formation_energy_with_its_atom_put_in_its_element_eV": 0.54, "the_same_with_no_atom_moved_eV": 3.89, "element_as": "N₂ molecules", "change_of_net_moment_muB": 1.0}, "structure": {"cell": {"a": 5.61, "b": 5.75, "c": 7.016, "alpha": 82.26, "beta": 81.29, "gamma": 73.69}, "sites": [["C", "2i", 0.1032, 0.1553, 0.1499], ["C", "2i", 0.1396, 0.7495, 0.3068], ["C", "2i", 0.1552, 0.7885, 0.7764], ["C", "2i", 0.248, 0.9272, 0.1906], ["H", "2i", 0.1768, 0.2969, 0.0644], ["H", "2i", 0.1892, 0.2909, 0.5417], ["H", "2i", 0.4463, 0.8739, 0.1421], ["H", "2i", 0.4714, 0.5399, 0.7458], ["O", "2i", 0.2583, 0.5324, 0.354], ["O", "2i", 0.2955, 0.5648, 0.8187], ["N", "2i", 0.1075, 0.171, 0.6317], ["N", "2i", 0.2588, 0.9468, 0.6689]], "relaxed_in": "r²SCAN+rVV10", "starting_structure": "a measured one from the Crystallography Open Database"}, "ground_state": {"method": "r²SCAN+rVV10", "program": "dft", "energy_above_hull_meV_per_atom": 251, "magnetic_order": "none"}, "notes_on_the_results": {"notes": ["Of the sites that DFT relaxed, the cheapest is N2.", "Relaxing moves the nearest atoms: 1 C by 0.67 Å inwards; 1 N by 0.11 Å inwards. The distances that shorten by 0.4 Å or more, to under 3.6 Å, are 1 C–N from 2.26 to 1.39 Å, 1 H–O from 1.54 to 1.04 Å, 1 C–C from 2.75 to 2.27 Å, 1 C–N from 2.68 to 2.26 Å, 1 N–O from 3.48 to 2.31 Å, 1 C–H from 3.17 to 2.15 Å and 20 more, which may include new bonds. Further out, 2 H and 1 O move by 0.7 to 1.6 Å.", "The crystal's gap in r²SCAN+rVV10 is 2.50 eV, and the vacancy leaves 1.0 electrons in it, about 1.7 eV above the valence band. Its empty levels lie down to about 0.1 eV under the conduction band.", "A learned potential (PET-OMat) gave DFT its first guesses. It also pushed the atoms around this vacancy to look for other minima, and the lowest that it reached in that way led DFT to the same energy as another starting structure. From the undistorted crystal, DFT reached the same energy. Also relaxed: N1 from the undistorted crystal, 1.86 eV higher (its largest move is H's 1.19 Å, its shortest new contact is H–N at 1.02 Å and its highest filled level lies about 0.9 eV above the valence band).", "The crystal lies above a mixture that has elemental N, so N's chemical potential in it may be above the element's, which would raise the energy by as much.", "The remaining notes are on the crystal's structure and ground state.", "Its volume ends 7% smaller than in the measured structure from which it began. The calculation leaves out thermal and zero-point expansion.", "Another structure of this formula, a measured one (COD 2233232) in space group Pna2_1, made of separate C₄H₄O₂N₂ molecules whose atoms are bonded differently, lies 103 meV per atom below the crystal."]}, "run_times": {"this_property": ["The learned potential PET-OMat, relaxations of a supercell with a vacancy (95 atoms, 2 defect positions): 4.1 min on 16 vCPUs (AMD EPYC).", "r²SCAN+rVV10 relaxation in a fixed cell, 11 runs (8 k-points): from 32 s (96 atoms, 8 steps) to 80 s (95 atoms, 19 steps) on 16 vCPUs, summing to 8.5 min.", "r²SCAN+rVV10 single point, 14 runs: from 8 s (24 atoms, 108 k-points) to 85 s (95 atoms, 3×3×3 k-mesh, spin-polarised) on 16 vCPUs, summing to 6.5 min.", "r²SCAN+rVV10 single point (24 atoms, 32 k-points): 5 s on 4 vCPUs (AMD EPYC).", "Together these used 5.1 vCPU-hours.", "Its runs, timed or not, include those on the perfect crystal, but not any shared ones behind its element's energy."]}}